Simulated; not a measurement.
{"formula": "La4Rh3", "space_group": "I-43d", "property": "surface energy and work function", "of": {"face": "(1 0 0)", "terminations": ["2 La, with 2 Rh at 0.48 Å beneath it as cut", "Rh, with 2 La at 0.64 Å beneath it as cut"]}, "method": {"name": "r²SCAN on a slab", "program": "dft"}, "notes": ["The cut breaks 19.8 La–Rh (2.84 to 3.42 Å) and 9.9 La–La (3.66 to 3.89 Å) bonds per nm², for the two new faces together.", "The slab's two sides differ, so its energy and stress are their means, and any pair of numbers is in the order of the terminations.", "The slab is bare and stoichiometric. A learned potential (PET-OMat) chose its cut and starting positions, from which r²SCAN relaxed it, with its middle held."], "caution": "Some of these results are doubtful; see the notes after them.", "structure": {"cell": {"a": 8.989}, "sites": [["La", "16c", 0.0535, 0.0535, 0.0535], ["Rh", "12a", 0.375, 0, 0.25]], "relaxed_in": "r²SCAN", "starting_structure": "a measured one from the Crystallography Open Database", "slab": {"atoms": 42, "thickness_A": 13.5, "surface_cell": {"a": 8.99, "b": 8.99, "gamma": 90.0}}}, "values": {"mean_surface_energy_J_per_m2": null, "work_function_eV": null}, "ground_state": {"method": "r²SCAN", "program": "dft", "energy_above_hull_meV_per_atom": 0, "magnetic_order": "none"}, "notes_on_the_results": {"notes": ["More than 3.5 Å below the face, neighbouring atoms move 0.7 Å against each other as the slab relaxes, so it may no longer be a piece of this crystal. So its figures are unreliable, and none is given as a value."], "on_the_method": {"known_error": "None applies, since it gives no value."}}, "run_times": {"this_property": ["The learned potential PET-OMat, first guess at the structure, which DFT may not use (14 atoms): 8 s on 4 vCPUs (AMD EPYC).", "The learned potential PET-OMat, screening and relaxations of candidate slabs, 3 runs (at most 112 atoms): from 74 s (1 face) to 3.2 min (8 faces) on 16 vCPUs, summing to 6.0 min.", "r²SCAN relaxation in a fixed cell, 5 runs (cell with vacuum): from 2.4 min (28 atoms, 25 k-points, 8 steps) to 13 min (84 atoms, 10 k-points, 7 steps) on 16 vCPUs (AMD EPYC), summing to 27 min.", "r²SCAN single point, 7 runs: from 68 s (14 atoms, 735 k-points) to 4.6 min (28 atoms, 378 k-points) on 16 vCPUs (AMD EPYC), summing to 16 min.", "r²SCAN single point (14 atoms, 539 k-points): 3.2 min on 4 vCPUs (AMD EPYC).", "r²SCAN single point (84 atoms, 21 k-points, cell with vacuum): 5.2 min on 32 vCPUs (AMD EPYC).", "Together these used 16 vCPU-hours.", "These runs were for 5 cuts of its faces together."]}}